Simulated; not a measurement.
{"formula": "MgPt2", "space_group": "C2/m", "property": "relaxed structure and formation energy", "method": {"name": "r²SCAN", "program": "our DFT code", "known_error": "On alloys and other crystals with few anions or none in our tests, it missed measured formation enthalpies by 0.05 eV per atom and volumes by 1.5% on average. Its competing phases and elements may have used any of our builds. Put on one zero, their energies agreed within 0.13 meV per atom in nine of ten, but about one magnetic run in fifty ended in another state."}, "notes": ["A learned potential took the relaxation's first steps, and DFT finished it. No distortion of lower symmetry was looked for, except any that an order of spins or orbitals brings, so the crystal may be unstable against one.", "The values with spin–orbit coupling rest on a further run, with no atom moved. All the others leave it out. In our tests on six compounds, our DFT code and VASP differed by 0.01 eV per atom on average in the coupling's effect on the formation energy.", "The hull is built from a list of measured and predicted phases of these elements, in the same method. Most of those were relaxed by a learned potential and then loosely by DFT, which in a few left the potential's cell as it was.", "In our tests the cohesive energies of 22 transition metals missed by 0.4 eV per atom on average, and a compound carries its elements' errors in proportion.", "The states at the Fermi level are averaged over about 0.1 eV.", "A label such as Pt1 counts that element's sites, in the structure's order.", "The formation energy is relative to hcp Mg and fcc Pt."], "values": {"formation_energy_eV_per_atom": -0.695, "energy_above_hull_meV_per_atom": 25, "cohesive_energy_eV_per_atom": 5.05, "band_gap_eV": 0.0, "states_at_fermi_level_per_eV_per_atom": 0.52, "unenhanced_sommerfeld_coefficient_mJ_per_K2_per_mol_of_atoms": 1.23, "density_g_per_cm3": 14.92, "volume_Å3_per_atom": 15.38, "magnetic_order": "none", "formation_energy_with_spin_orbit_eV_per_atom": -0.664, "band_gap_with_spin_orbit_eV": 0.0, "states_at_fermi_level_with_spin_orbit_per_eV_per_atom": 0.57, "dimensions_of_bonding": 3, "is_polar": false, "nearest_neighbours_Å": {"Mg–Pt": 2.74, "Pt–Pt": 2.75}, "neighbours": {"Mg": "10 Pt at 2.74 to 2.88 Å and 2 Mg at 2.97 Å [cuboctahedron]", "Pt1": "6 Pt (2 at 2.76 and 4 at 2.82 Å) and 6 Mg (4 at 2.77 and 2 at 2.88 Å) [cuboctahedron]", "Pt2": "4 Mg at 2.75 Å and 8 Pt (2 at 2.75, 2 at 2.76 and 4 at 2.82 Å) [cuboctahedron]", "Pt3": "5 Mg (1 at 2.74, 3 at 2.75 and 1 at 2.78 Å) and 7 Pt (1 at 2.75, 4 at 2.82 and 2 at 2.83 Å) [cuboctahedron]"}, "lowest_mixture_of_other_formulas": [{"formula": "MgPt3", "space_group": "Pm-3m", "share_of_atoms": 0.667, "formation_energy_eV_per_atom": -0.625, "structure_is_from": "the Materials Project"}, {"formula": "MgPt", "space_group": "P4/mmm", "share_of_atoms": 0.333, "formation_energy_eV_per_atom": -0.912, "structure_is_by_analogy": true}], "energy_above_that_mixture_meV_per_atom": 25}, "structure": {"cell": {"a": 8.733, "b": 3.994, "c": 5.523, "beta": 106.72}, "sites": [["Mg", "4i", 0.3438, 0, 0.1824], ["Pt", "2a", 0, 0, 0], ["Pt", "2c", 0, 0, 0.5], ["Pt", "4i", 0.3283, 0, 0.6729]], "relaxed_in": "r²SCAN", "before_relaxation": {"source": "a calculated one from the Alexandria database", "space_group": "C2/m", "cell": {"a": 8.771, "b": 4.03, "c": 5.58, "beta": 106.3}, "sites": [["Mg", "4i", 0.3436, 0, 0.1823], ["Pt", "2a", 0, 0, 0], ["Pt", "2c", 0, 0, 0.5], ["Pt", "4i", 0.3288, 0, 0.6725]]}}, "notes_on_the_results": {"notes": ["Another structure of this formula, one from Alexandria in space group I4_1/amd, lies 25 meV per atom below the crystal. That structure has a formation energy of −0.720 eV per atom and 15.4 Å³ per atom, and is listed with 12 atoms in its primitive cell. On its own mesh of k-points, that structure's gap is zero in r²SCAN.", "No lower state came from starting with parallel spins."]}, "run_times": {"relaxation_and_ground_state": ["The learned potential PET-MAD, first guess at the structure, which DFT may not use (6 atoms): 10 s on 4 vCPUs (AMD EPYC).", "Our DFT code, r²SCAN single point, 5 runs (6 atoms): from 9 s (108 k-points, spin-polarised) to 20 s (972 k-points) on 4 vCPUs, summing to 69 s.", "Our DFT code, r²SCAN relaxation (6 atoms, 450 k-points, 5 steps): 7 s on 16 vCPUs (AMD EPYC).", "Our DFT code, r²SCAN single point with band energies (6 atoms, 480 k-points, bands at 614 k-points): 17 s on 16 vCPUs (Intel Xeon).", "Our DFT code, r²SCAN single point with density of states (6 atoms, 240 k-points, 1,920-point k-mesh for the density of states): 7 s on 16 vCPUs (AMD EPYC).", "Our DFT code, r²SCAN+SOC single point with density of states (6 atoms, 240 k-points, 1,920-point k-mesh for the density of states): 22 s on 16 vCPUs (AMD EPYC).", "Together these used 19 vCPU-minutes."]}}